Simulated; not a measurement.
{"material": "amorphous SiO₂/largely crystalline HfO₂ with an oxide layer of 50% Ge and 50% Li, at 3.6×10¹⁴ cations/cm²", "family": "thinner and thicker dipole layers between amorphous silica and largely crystalline hafnia", "design": {"dopant": "Li", "codopant": "Ge", "share": 50, "cations": 4}, "added_cations_1e14_per_cm2": {"Ge": 1.81, "Li": 1.81}, "method": "Learned potentials made this structure. NEP89 quenched the two films, and PET-MAD relaxed them, and then, with every mass set to 25 u, melted the middle of the stack at 5000 K, held it at 3200 K for 4.5 ps, cooled it to 1400 K in 9 ps and then to 100 K, and relaxed it. r²SCAN at 500 eV (PAW, Γ point, dipole correction) then relaxed it for up to 12 steps, towards 0.12 eV/Å. Atoms tagged 0 stayed where the potentials put them, and those tagged 2 moved as one body. The undoped stacks' and crystalline oxides' values were calculated beforehand in the DFT code, with the same PAW files. A threshold shift is the vacuum step of a blank, which is the same stack with a layer of HfO₂, less this stack's. The blank's layer has as many cations as this one. What HSE06 adds to the blank is taken from a blank with eight. No cell was tested for whether bonds still join the silica to the hafnia.", "check_against_measurements": "At this dose the method failed its check. With La, Al and Y, mean shifts from the blank were 0.165 V off, where predicting no shift gives 0.166, though the three came out in the measured order. From the stack with no layer, which wasn't the check's zero, they were 0.05 V off. The measured values were interpolated or scaled from other doses, and the other elements and quantities are unchecked at this one. No measured shift was compared for Ge. No measured shift was compared for Li.", "limits": "There is no silicon channel, gate metal or fixed charge, and the layer was put at the interface by hand. The potentials have no explicit long-range electrostatics. PET-MAD's energies favour large dipoles more than r²SCAN's do, so it probably exaggerates differences between layers. The slab's free faces can set its gap. The melt's height is fixed by an assumed volume for each oxide, which the added thickness mostly repeats.", "note": "This is one small glass. Its step scatters from glass to glass by 0.6 to 1.2 V, depending on the layer, so only the mean of many is a prediction. A state's shares are as the DFT code divides it among the atoms, and another division would give other shares.", "zero_of_the_shifts": "The blank only adds HfO₂ to HfO₂, which should shift nothing, yet its vacuum step lies 0.21 ± 0.05 V from that of the stack with no layer, for an unknown cause. So the zero of these shifts is unsure by about that much, and those from the blank were mostly more negative than the measured ones.", "threshold_shift_of_all_cells_V": {"mean": -0.476, "standard_error": 0.076, "cells": 126, "mean_from_the_stack_with_no_layer": -0.257}, "r2SCAN": {"vacuum_step_hafnia_less_silica_eV": -0.549, "slab_gap_eV": 3.909, "highest_filled_state_shares": {"Si": 0.0, "O": 0.96, "Hf": 0.04, "Li": 0.0, "Ge": 0.0}, "lowest_empty_state_shares": {"Si": 0.02, "O": 0.41, "Hf": 0.54, "Li": 0.01, "Ge": 0.02}, "threshold_shift_V": -1.258, "largest_force_left_eV_per_angstrom": 0.689, "dopants": {"Ge": {"effective_coordination_number": 3.95, "oxygen_bond_angstrom": 1.751, "share_of_its_oxygens_on_Si": 0.43, "share_of_its_oxygens_on_Hf": 0.43}, "Li": {"effective_coordination_number": 3.0, "oxygen_bond_angstrom": 1.947, "share_of_its_oxygens_on_Si": 0.5, "share_of_its_oxygens_on_Hf": 0.83}}, "Si_O_Si_bridges": 40, "oxygens_on_one_Si": 16, "O_O_bonds": 0}, "structure_from_the_learned_potentials": {"cell_angstrom": [10.5, 10.5, 27.0], "elements": "Si O O Si O O Si O O O O O O O O O O O Si Si O Si O O O O Si Si O O Si O O Si Si O Si O Si Si O O O O Si Si O O O O O O O Si Si O O O Si Si Si O O Si O O O Si O O O Si O Hf Hf O Hf O O O Hf O O Hf O O O O O O Hf Hf Hf O O O O Hf O Hf Hf O O Hf Hf O O Hf O Hf Hf O Hf O Hf O Hf O O O O O Hf O O Hf O O O Hf O O O O O O O O O O O Hf O Hf O Li O Ge O Ge O O Li", "tags": "110110010111001001101111011001000100010100000111100100100011011010001010111222122112212221121211222211121221122221121111221122121121211221221112111111111", "positions_angstrom": [[4.973, 9.331, 10.89], [3.702, 6.577, 9.64], [6.627, 9.704, 5.214], [9.525, 2.135, 11.683], [7.985, 6.672, 16.577], [6.718, 4.893, 7.408], [4.509, 2.993, 8.121], [5.871, 2.948, 8.989], [7.6, 8.615, 7.506], [8.146, 1.437, 11.763], [6.045, 6.134, 11.224], [6.378, 9.158, 10.074], [5.556, 5.339, 5.071], [1.045, 4.351, 5.732], [3.979, 9.848, 9.717], [8.348, 3.036, 8.072], [1.243, 9.675, 5.345], [7.636, 4.545, 10.01], [10.364, 6.204, 10.746], [0.204, 8.68, 6.122], [4.387, 7.981, 11.595], [7.25, 1.603, 15.355], [2.238, 10.077, 12.546], [10.498, 7.476, 9.807], [4.457, 6.346, 7.191], [9.605, 3.561, 12.512], [4.442, 6.435, 11.088], [7.862, 9.688, 6.291], [9.864, 2.401, 6.035], [0.018, 4.942, 9.769], [4.021, 10.445, 8.231], [7.293, 3.114, 5.623], [2.915, 6.08, 5.098], [0.638, 3.449, 9.642], [3.371, 5.82, 8.253], [4.822, 3.277, 6.542], [7.117, 3.914, 8.652], [8.89, 9.495, 9.537], [1.555, 5.878, 5.987], [7.525, 6.014, 10.622], [3.652, 4.265, 8.671], [3.831, 10.454, 5.11], [1.917, 5.953, 7.569], [3.85, 1.557, 8.32], [6.113, 4.17, 6.07], [0.758, 10.243, 11.925], [7.715, 7.065, 9.437], [1.092, 6.3, 11.779], [5.165, 10.384, 12.106], [1.891, 1.73, 5.964], [5.171, 9.845, 7.249], [1.947, 3.397, 10.632], [8.015, 0.734, 6.78], [0.844, 2.901, 6.468], [7.224, 6.992, 15.139], [9.223, 9.119, 5.613], [2.683, 10.059, 7.395], [0.941, 3.118, 8.082], [10.419, 8.997, 9.31], [7.584, 8.638, 9.123], [2.395, 0.167, 5.909], [3.753, 5.24, 11.936], [1.706, 6.313, 16.69], [8.362, 2.306, 6.601], [0.797, 9.917, 10.324], [4.749, 7.971, 5.192], [0.517, 7.113, 5.73], [4.431, 6.442, 5.576], [8.884, 6.157, 11.562], [0.293, 8.938, 7.729], [10.067, 2.386, 10.165], [5.069, 9.499, 5.65], [7.269, 5.714, 14.144], [5.997, 2.331, 17.806], [9.016, 3.212, 16.856], [3.705, 9.124, 20.11], [4.823, 7.376, 20.398], [6.188, 0.373, 21.871], [2.253, 0.438, 17.814], [3.704, 5.63, 20.11], [4.82, 0.375, 20.396], [7.935, 8.188, 14.343], [2.904, 1.222, 15.187], [7.486, 9.118, 21.499], [3.705, 2.127, 20.108], [10.332, 7.532, 18.238], [8.956, 5.622, 20.11], [6.232, 2.119, 19.912], [8.63, 0.369, 21.921], [4.259, 9.445, 14.897], [5.993, 5.779, 17.525], [2.238, 9.123, 21.503], [10.214, 6.676, 16.44], [3.381, 3.877, 21.922], [1.805, 4.288, 13.533], [10.271, 0.342, 18.276], [8.63, 3.867, 21.92], [4.82, 3.878, 20.396], [8.635, 7.371, 21.927], [7.483, 2.118, 21.497], [1.116, 2.081, 17.843], [2.389, 3.531, 17.524], [0.27, 1.236, 12.347], [2.235, 2.125, 21.498], [3.785, 0.088, 16.542], [0.939, 3.875, 21.872], [8.957, 9.118, 20.109], [9.293, 9.516, 14.422], [5.76, 7.264, 15.745], [10.074, 7.37, 20.402], [10.07, 3.87, 20.397], [0.986, 9.114, 19.919], [7.485, 5.62, 21.499], [2.641, 7.066, 14.069], [3.685, 7.471, 15.657], [3.387, 7.377, 21.929], [8.918, 4.665, 13.939], [0.101, 2.138, 16.129], [4.856, 4.023, 18.289], [4.964, 0.636, 18.124], [6.234, 9.117, 19.915], [6.193, 7.371, 21.872], [3.679, 0.467, 13.436], [2.767, 8.767, 16.887], [6.189, 3.874, 21.87], [2.235, 5.626, 21.502], [9.681, 4.766, 15.831], [0.982, 2.119, 19.914], [7.768, 1.522, 16.953], [2.945, 5.313, 17.931], [6.233, 5.62, 19.914], [10.241, 9.257, 12.754], [0.983, 5.619, 19.916], [10.193, 3.65, 18.335], [7.206, 4.047, 17.465], [3.381, 0.376, 21.921], [8.954, 2.118, 20.106], [5.657, 1.7, 15.706], [0.944, 7.37, 21.877], [0.939, 0.375, 21.872], [7.98, 2.995, 14.862], [0.906, 9.293, 17.831], [4.633, 7.001, 18.303], [10.071, 0.369, 20.397], [7.828, 0.389, 14.49], [6.924, 0.447, 12.359], [3.593, 2.337, 12.664], [1.412, 6.039, 13.459], [10.342, 6.343, 14.202], [2.798, 3.755, 12.107], [4.21, 5.516, 16.37], [10.386, 8.759, 15.947], [1.618, 2.658, 14.896]]}, "structure_after_r2SCAN": {"cell_angstrom": [10.5, 10.5, 27.0], "elements": "Si O O Si O O Si O O O O O O O O O O O Si Si O Si O O O O Si Si O O Si O O Si Si O Si O Si Si O O O O Si Si O O O O O O O Si Si O O O Si Si Si O O Si O O O Si O O O Si O Hf Hf O Hf O O O Hf O O Hf O O O O O O Hf Hf Hf O O O O Hf O Hf Hf O O Hf Hf O O Hf O Hf Hf O Hf O Hf O Hf O O O O O Hf O O Hf O O O Hf O O O O O O O O O O O Hf O Hf O Li O Ge O Ge O O Li", "tags": "110110010111001001101111011001000100010100000111100100100011011010001010111222122112212221121211222211121221122221121111221122121121211221221112111111111", "positions_angstrom": [[5.046, 9.395, 10.876], [3.685, 6.629, 9.614], [6.627, 9.704, 5.214], [9.861, 2.036, 11.849], [7.741, 7.152, 16.181], [6.718, 4.893, 7.408], [4.509, 2.993, 8.121], [5.875, 2.944, 8.988], [7.6, 8.615, 7.506], [8.781, 0.921, 12.259], [6.059, 6.19, 11.076], [6.427, 9.148, 10.038], [5.556, 5.339, 5.071], [1.045, 4.351, 5.732], [4.021, 9.851, 9.705], [8.348, 3.036, 8.072], [1.243, 9.675, 5.345], [7.63, 4.531, 10.017], [10.388, 6.19, 10.66], [0.204, 8.68, 6.122], [4.479, 8.048, 11.585], [6.853, 1.926, 15.082], [2.56, 10.033, 12.276], [10.528, 7.539, 9.847], [4.457, 6.346, 7.191], [9.689, 3.455, 12.62], [4.462, 6.523, 11.045], [7.862, 9.688, 6.291], [9.864, 2.401, 6.035], [-0.113, 4.944, 9.644], [4.021, 10.445, 8.231], [7.293, 3.114, 5.623], [2.915, 6.08, 5.098], [0.582, 3.47, 9.627], [3.371, 5.82, 8.253], [4.822, 3.277, 6.542], [7.117, 3.914, 8.652], [8.927, 9.539, 9.52], [1.555, 5.878, 5.987], [7.55, 6.028, 10.567], [3.652, 4.265, 8.671], [3.831, 10.454, 5.11], [1.917, 5.953, 7.569], [3.85, 1.557, 8.32], [6.113, 4.17, 6.07], [1.033, 10.248, 11.841], [7.858, 7.074, 9.413], [1.164, 6.142, 11.615], [5.292, 10.523, 11.999], [1.891, 1.73, 5.964], [5.171, 9.845, 7.249], [1.895, 3.544, 10.59], [8.015, 0.734, 6.78], [0.844, 2.901, 6.468], [7.015, 7.352, 14.708], [9.223, 9.119, 5.613], [2.683, 10.059, 7.395], [0.941, 3.118, 8.082], [10.46, 9.047, 9.31], [7.643, 8.648, 9.116], [2.395, 0.167, 5.909], [3.816, 5.332, 11.906], [1.394, 6.67, 16.355], [8.362, 2.306, 6.601], [0.886, 10.013, 10.22], [4.749, 7.971, 5.192], [0.517, 7.113, 5.73], [4.431, 6.442, 5.576], [8.911, 6.087, 11.544], [0.293, 8.938, 7.729], [10.065, 2.37, 10.267], [5.069, 9.499, 5.65], [7.141, 6.02, 13.788], [5.584, 2.745, 17.456], [8.625, 3.573, 16.518], [3.327, 9.545, 19.743], [4.444, 7.797, 20.032], [5.809, 0.794, 21.504], [1.844, 0.84, 17.527], [3.325, 6.05, 19.744], [4.442, 0.796, 20.029], [7.757, 8.505, 13.834], [2.572, 1.404, 14.806], [7.108, 9.539, 21.133], [3.327, 2.548, 19.742], [9.988, 7.929, 17.859], [8.577, 6.043, 19.744], [5.853, 2.54, 19.546], [8.252, 0.79, 21.555], [4.157, 9.755, 14.797], [5.672, 6.172, 17.126], [1.859, 9.544, 21.137], [9.894, 7.11, 16.055], [3.003, 4.298, 21.556], [1.857, 4.386, 13.472], [9.855, 0.78, 17.914], [8.252, 4.288, 21.554], [4.442, 4.299, 20.03], [8.256, 7.792, 21.561], [7.104, 2.539, 21.13], [0.735, 2.495, 17.485], [2.061, 3.89, 17.216], [0.765, 1.318, 12.32], [1.856, 2.546, 21.132], [3.386, 0.423, 16.309], [0.56, 4.296, 21.506], [8.578, 9.539, 19.743], [9.014, 9.97, 13.879], [5.521, 7.507, 15.299], [9.696, 7.791, 20.035], [9.692, 4.291, 20.03], [0.607, 9.535, 19.553], [7.107, 6.04, 21.133], [2.55, 7.318, 13.814], [3.454, 7.839, 15.458], [3.008, 7.798, 21.563], [8.768, 4.931, 13.62], [-0.275, 2.516, 15.754], [4.501, 4.442, 17.946], [4.573, 1.056, 17.822], [5.855, 9.538, 19.549], [5.815, 7.792, 21.506], [3.743, 0.679, 13.281], [2.322, 9.165, 16.535], [5.81, 4.294, 21.504], [1.856, 6.047, 21.136], [9.237, 5.174, 15.545], [0.603, 2.54, 19.548], [7.35, 1.918, 16.684], [2.617, 5.676, 17.574], [5.854, 6.042, 19.548], [10.503, 9.318, 12.664], [0.604, 6.04, 19.55], [9.815, 4.036, 17.969], [6.83, 4.461, 17.09], [3.002, 0.798, 21.554], [8.576, 2.539, 19.74], [5.25, 2.099, 15.374], [0.565, 7.791, 21.511], [0.561, 0.796, 21.505], [7.632, 3.267, 14.515], [0.464, 9.723, 17.443], [4.251, 7.437, 17.854], [9.692, 0.79, 20.031], [7.289, 0.602, 14.326], [6.916, 0.782, 12.369], [3.747, 2.489, 12.406], [1.41, 6.126, 13.349], [10.29, 6.47, 13.903], [2.827, 3.882, 12.033], [3.918, 5.844, 16.016], [9.972, 9.198, 15.541], [1.142, 2.645, 14.366]]}, "run_times": ["melt and quench of 2 cells with the learned potential PET-MAD, 64 runs (153 atoms): 1,897 to 5,195 s each on 4 vCPUs (AMD EPYC, Intel Xeon).", "r²SCAN relaxation, 127 runs (153 atoms): 91 to 842 s each on 16 vCPUs (AMD EPYC, Intel Xeon).", "HSE06 single point, 4 runs (153 atoms): 380 to 517 s each on 16 vCPUs (AMD EPYC)."]}